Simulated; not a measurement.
{"formula": "AmClF2", "space_group": "Cmcm", "property": "magnetic ground state among collinear orders", "method": {"name": "r²SCAN", "program": "dft", "known_error": "On compounds of Ce, Yb and the actinides in our tests, it told rightly whether a magnet has a net moment or is an antiferromagnet in 29 of 41, and gave moments to 30 of 43 that have no magnetic order."}, "notes": ["The moments are spins alone, and a site's is that within a sphere whose radius is about 0.4 of its atom's shortest bond.", "The values with spin–orbit coupling rest on a further run, with no atom moved and the spins started along c. All the others leave it out.", "Nearly all the compounds of Am from which the hull is built are copies of like elements' compounds, so a missing competing phase is likelier than usual.", "A partly filled 5f shell has several states in r²SCAN, and a calculation can end in one that is up to 0.1 eV per atom above the lowest, with another gap and another ranking of the magnetic orders. In our tests against measurement, r²SCAN bound trivalent americium too weakly, by about 0.8 eV for each Am atom, and tetravalent by 0.4. So it can make americium divalent where it really isn't.", "The moments on americium are the spins alone, without the orbital moment. In trivalent americium, the usual kind, the orbital moment cancels the spin, so americium may really have no moment.", "r²SCAN puts the filled 5f levels of americium too high and the empty ones too low, so the real gap may be much wider than r²SCAN's, as it was by 1.5 to 2 eV in our tests of three dioxides.", "The ground state's two gaps alone don't show whether spin–orbit coupling has inverted the bands.", "With spin–orbit coupling a gap in r²SCAN is usually too narrow, unless the bands are inverted, so it needn't be nearer the real one than the gap without."], "caution": "Some of these results are doubtful; see the notes after them.", "values": {"magnetic_order": "ferromagnetic", "kind_of_order_is_decided_in_this_method": false, "net_moment_μB_per_formula_unit": 6.0, "magnetisation_T": 1.0, "site_moments_μB": {"Am": 5.5}, "with_spin_orbit": {"sizes_of_spin_moments_μB": {"Am": 5.34}, "net_spin_moment_μB_per_formula_unit": 5.85}, "without_it_on_the_same_k_points": {"sizes_of_spin_moments_μB": {"Am": 5.5}, "net_spin_moment_μB_per_formula_unit": 6.0}, "list_of_orders": [{"order": "parallel spins", "energy_meV_per_magnetic_atom": 0}, {"order": "spins opposed in none of the Am–Am pairs at 3.91 Å, half at 4.08 Å, none at 5.42 Å and half at 5.81 Å", "energy_meV_per_magnetic_atom": 1.0}, {"order": "spins opposed in none of the Am–Am pairs at 3.91 Å, none at 4.08 Å, all at 5.42 Å and all at 5.81 Å", "energy_meV_per_magnetic_atom": 1.3}, {"order": "spins opposed in none of the Am–Am pairs at 3.91 Å, half at 4.08 Å, all at 5.42 Å and half at 5.81 Å", "energy_meV_per_magnetic_atom": 2.0}, {"order": "spins opposed in all of the Am–Am pairs at 3.91 Å, half at 4.08 Å, half at 5.42 Å and none at 5.81 Å", "energy_meV_per_magnetic_atom": 2.6}]}, "structure": {"cell": {"a": 3.909, "b": 10.109, "c": 7.094}, "sites": [["Am", "4c", 0, 0.2274, 0.25], ["Cl", "4c", 0, 0.9487, 0.25], ["F", "8f", 0, 0.3186, 0.5678]], "relaxed_in": "r²SCAN", "starting_structure": "a guess, made by putting other elements into another crystal's structure, with its cell estimated from like compounds, by learned potentials and a fit to DFT's volumes"}, "ground_state": {"method": "r²SCAN", "program": "dft", "energy_above_hull_meV_per_atom": 0}, "notes_on_the_results": {"notes": ["By their coarse meshes of k-points, the list's energies can be several meV off.", "The magnetic order is undecided, since the lowest states are too close to rank with confidence. One of them has opposed spins and no net moment, and the values are for another.", "This is the lowest state found from ten collinear starts. The list's distances and energies, per Am, are from rougher runs with fewer k-points, on the structure relaxed from parallel spins. With the full k-points, and relaxed only where that promised a gain, the best other state lies 1.0 meV per Am higher. In the rougher runs, an opposed order at +2.0 meV per Am has a gap in r²SCAN that is 0.21 eV wider than parallel spins'. The list leaves out further states, from +2.1 up."]}}